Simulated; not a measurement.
{"formula": "La4AsP2O", "space_group": "Cmcm", "property": "relaxed structure and formation energy", "method": {"name": "r²SCAN+rVV10", "program": "dft"}, "notes": ["A learned potential took the relaxation's first steps, and DFT finished it. No distortion of lower symmetry was looked for, except any that an order of spins or orbitals brings, so the crystal may be unstable against one.", "The hull is built from a list of measured and predicted phases of these elements, in the same method. Most of those were relaxed by a learned potential and then loosely by DFT, which in a few left the potential's cell as it was.", "The states at the Fermi level are averaged over about 0.1 eV.", "A label such as La1 counts that element's sites, in the structure's order.", "Our list of phases has no other structure of this formula, so none was compared."], "structure": {"cell": {"a": 4.206, "b": 13.729, "c": 14.683}, "sites": [["La", "4a", 0, 0, 0], ["La", "4c", 0, 0.4329, 0.25], ["La", "8f", 0, 0.2693, 0.6259], ["As", "4c", 0, 0.1079, 0.25], ["P", "8f", 0, 0.3642, 0.0577], ["O", "4c", 0, 0.8403, 0.25]], "relaxed_in": "r²SCAN+rVV10", "before_relaxation": {"source": "a calculated one from the Alexandria database", "space_group": "Cmcm", "cell": {"a": 4.211, "b": 13.772, "c": 14.746}, "sites": [["La", "4a", 0, 0, 0], ["La", "4c", 0, 0.4326, 0.25], ["La", "8f", 0, 0.2689, 0.6254], ["As", "4c", 0, 0.108, 0.25], ["P", "8f", 0, 0.3646, 0.0576], ["O", "4c", 0, 0.8399, 0.25]]}}, "values": {"formation_energy_eV_per_atom": -2.103, "energy_above_hull_meV_per_atom": 50, "cohesive_energy_eV_per_atom": 5.84, "band_gap_eV": 0.0, "states_at_fermi_level_per_eV_per_atom": 0.4, "unenhanced_sommerfeld_coefficient_mJ_per_K2_per_mol_of_atoms": 0.94, "density_g_per_cm3": 5.55, "volume_Å3_per_atom": 26.5, "magnetic_order": "none", "dimensions_of_bonding": 3, "is_polar": false, "nearest_neighbours_Å": {"La–O": 2.36, "La–P": 2.94, "La–As": 3.19}, "neighbours": {"La1": "4 P at 2.94 Å and 2 As at 3.96 Å [LaP₄As₂ octahedron, uneven bonds]", "La2": "2 O at 2.46 Å (118° apart), 2 P at 2.98 Å and 2 As at 3.19 Å", "La3": "1 O at 2.36 Å, 3 P (2 at 2.96 and 1 at 2.99 Å) and 2 As at 3.25 Å [LaOP₃As₂ octahedron, angles 81 to 106°]", "As": "8 La (2 at 3.19, 4 at 3.25 and 2 at 3.96 Å)", "P": "6 La at 2.94 to 2.99 Å", "O": "4 La (2 at 2.36 and 2 at 2.46 Å)"}, "shortest_distances_of_other_pairs_Å": {"La–La": 3.65}, "lowest_mixture_of_other_formulas": [{"formula": "La7AsP5", "space_group": "Cmcm", "share_of_atoms": 0.542, "formation_energy_eV_per_atom": -1.694, "structure_is_from": "Alexandria"}, {"formula": "La2O3", "space_group": "P-3m1", "share_of_atoms": 0.208, "formation_energy_eV_per_atom": -3.738, "structure_is_from": "the Materials Project"}, {"formula": "LaAs", "space_group": "Fm-3m", "share_of_atoms": 0.167, "formation_energy_eV_per_atom": -1.834, "structure_is_from": "the Materials Project"}, {"formula": "LaP", "space_group": "Fm-3m", "share_of_atoms": 0.083, "formation_energy_eV_per_atom": -1.819, "structure_is_from": "the Materials Project"}], "energy_above_that_mixture_meV_per_atom": 50}, "notes_on_the_results": {"notes": ["Through its 2 As and 4 P, La1 shares edges with 12 La, and corners with 10 La (La–P/As–La 136 to 177°). Through its 2 As, 2 P and 2 O, La2 shares edges with 12 La, and corners with 6 La (La–P/As–La 145 to 173°). Through its 2 As, 3 P and 1 O, La3 shares a face with 1 La, edges with 10 La, and corners with 9 La (La–As/P–La 118 to 177°).", "The formation energy is relative to double hcp La, grey As, black P (measured enthalpies usually start from red P or else from white P, which lies higher) and O₂ molecules.", "No lower state came from starting with parallel spins. The first, coarse run had moments, which died in the relaxation."], "on_the_method": {"known_error": "On compounds with a large volume per atom in our tests, it missed measured formation enthalpies by 0.06 eV per atom and volumes by 1.7% on average. Its competing phases and elements may have used any of our builds. Put on one zero, their energies agreed within 0.13 meV per atom in nine of ten, but about one magnetic run in fifty ended in another state."}}, "run_times": {"relaxation_and_ground_state": ["The learned potential PET-MAD, first guess at the structure, which DFT may not use (16 atoms): 12 s on 4 vCPUs (AMD EPYC).", "r²SCAN+rVV10 single point, 2 runs (16 atoms): 19 s (80 k-points, light settings) and 35 s (24 k-points, spin-polarised) on 4 vCPUs (AMD EPYC).", "r²SCAN+rVV10 single point, 3 runs (16 atoms): from 11 s (80 k-points, spin-polarised, light settings) to 16 s (240 k-points) on 16 vCPUs (AMD EPYC), summing to 39 s.", "r²SCAN+rVV10 relaxation (16 atoms, 96 k-points, spin-polarised, 5 steps): 30 s on 16 vCPUs (AMD EPYC).", "r²SCAN+rVV10 single point with band energies (16 atoms, 180 k-points, bands at 130 k-points): 38 s on 16 vCPUs (AMD EPYC).", "Together these used 33 vCPU-minutes."]}}